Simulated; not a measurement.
{"formula": "FeRu5Al4", "space_group": "P4/mmm", "property": "relaxed structure and formation energy", "method": {"name": "r²SCAN", "program": "dft", "known_error": "On magnetic metals in our tests, it missed measured formation enthalpies by 0.08 eV per atom and volumes by 2% on average. Its competing phases and elements may have used any of our builds. Put on one zero, their energies agreed within 0.13 meV per atom in nine of ten, but about one magnetic run in fifty ended in another state."}, "notes": ["A learned potential took the relaxation's first steps, and DFT finished it. No distortion of lower symmetry was looked for, except any that an order of spins or orbitals brings, so the crystal may be unstable against one.", "The hull is built from a list of measured and predicted phases of these elements, in the same method. Most of those were relaxed by a learned potential and then loosely by DFT, which in a few left the potential's cell as it was.", "In our tests the cohesive energies of 22 transition metals missed by 0.4 eV per atom on average, and a compound carries its elements' errors in proportion.", "The states at the Fermi level are averaged over about 0.1 eV.", "A label such as Ru1 counts that element's sites, in the structure's order.", "The formation energy is relative to ferromagnetic bcc Fe, hcp Ru and fcc Al.", "Our list of phases has no other structure of this formula, so none was compared.", "r²SCAN puts the magnetic metals Cr, Fe and Co too low in energy beside many of their compounds, so one that has been made can seem unstable, most of all where that element is among its competing phases. In our tests, the formation energies of CoSb, Co₂P, Zr₂Co, HfCo₂, FeGe, FeSi and Cr₃Si lay about 0.1 to 0.2 eV per atom above measured ones, but those of Pt's alloys with Cr or Fe (CrPt₃, FePt, FePt₃ and Fe₃Pt) lay about as far below.", "r²SCAN can give a metal moments that are too large, or that the real one lacks, and can choose the wrong order."], "structure": {"cell": {"a": 2.973, "c": 14.917}, "sites": [["Fe", "1a", 0, 0, 0], ["Ru", "1d", 0.5, 0.5, 0.5], ["Ru", "2h", 0.5, 0.5, 0.0976], ["Ru", "2h", 0.5, 0.5, 0.2994], ["Al", "2g", 0, 0, 0.2014], ["Al", "2g", 0, 0, 0.4]], "relaxed_in": "r²SCAN", "before_relaxation": {"source": "a calculated one from the Alexandria database", "space_group": "P4/mmm", "cell": {"a": 3.002, "c": 14.981}, "sites": [["Fe", "1a", 0, 0, 0], ["Ru", "1d", 0.5, 0.5, 0.5], ["Ru", "2h", 0.5, 0.5, 0.0968], ["Ru", "2h", 0.5, 0.5, 0.2987], ["Al", "2g", 0, 0, 0.2007], ["Al", "2g", 0, 0, 0.3994]]}}, "values": {"formation_energy_eV_per_atom": -0.571, "energy_above_hull_meV_per_atom": 25, "cohesive_energy_eV_per_atom": 5.62, "band_gap_eV": 0.0, "states_at_fermi_level_per_eV_per_atom": 0.77, "unenhanced_sommerfeld_coefficient_mJ_per_K2_per_mol_of_atoms": 1.8, "density_g_per_cm3": 8.42, "volume_Å3_per_atom": 13.19, "magnetic_order": "antiferromagnetic", "kind_of_order_is_decided_in_this_method": true, "net_moment_μB_per_formula_unit": 0.0, "dimensions_of_bonding": 3, "is_polar": false, "nearest_neighbours_Å": {"Fe–Ru": 2.56, "Ru–Al": 2.56}, "neighbours": {"Fe": "8 Ru at 2.56 Å, 4 Fe at 2.97 Å and 2 Al at 3.00 Å", "Ru1": "8 Al at 2.58 Å and 6 Ru (4 at 2.97 and 2 at 2.99 Å)", "Ru2": "4 Fe at 2.56 Å, 4 Al at 2.61 Å and 6 Ru (1 at 2.91, 4 at 2.97 and 1 at 3.01 Å)", "Ru3": "8 Al (4 at 2.56 and 4 at 2.58 Å) and 6 Ru (4 at 2.97, 1 at 2.99 and 1 at 3.01 Å)", "Al1": "8 Ru (4 at 2.56 and 4 at 2.61 Å), 5 Al (1 at 2.96 and 4 at 2.97 Å) and 1 Fe at 3.00 Å", "Al2": "8 Ru at 2.58 Å and 6 Al (1 at 2.96, 4 at 2.97 and 1 at 2.98 Å)"}, "lowest_mixture_of_other_formulas": [{"formula": "FeRu4Al3", "space_group": "P4/mmm", "share_of_atoms": 0.8, "formation_energy_eV_per_atom": -0.566, "structure_is_by_analogy": true}, {"formula": "RuAl", "space_group": "Pm-3m", "share_of_atoms": 0.2, "formation_energy_eV_per_atom": -0.712, "structure_is_from": "the Materials Project"}], "energy_above_that_mixture_meV_per_atom": 25}, "run_times": {"relaxation_and_ground_state": ["The learned potential PET-OMat, first guess at the structure, which DFT may not use (10 atoms): 7 s on 4 vCPUs (AMD EPYC).", "r²SCAN single point, 4 runs (10 atoms): from 8 s (288 k-points, light settings) to 61 s (676 k-points, spin-polarised) on 4 vCPUs (AMD EPYC), summing to 93 s.", "r²SCAN single point, 9 runs (spin-polarised): from 9 s (20 atoms, 144 k-points, light settings) to 65 s (40 atoms, 180 k-points) on 16 vCPUs, summing to 3.4 min.", "r²SCAN relaxation, 2 runs (spin-polarised, 4 steps): 14 s (10 atoms, 324 k-points) and 55 s (40 atoms, 80 k-points) on 16 vCPUs (AMD EPYC).", "r²SCAN single point with band energies (40 atoms, 180 k-points, bands at 114 k-points, spin-polarised): 2.2 min on 16 vCPUs (AMD EPYC).", "Together these used 1.9 vCPU-hours."]}}